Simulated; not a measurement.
{"formula": "Y2Sc2Si2N", "space_group": "I4/mmm", "property": "relaxed structure and formation energy", "method": {"name": "r²SCAN", "program": "dft", "known_error": "On alloys and other crystals with few anions or none in our tests, it missed measured formation enthalpies by 0.05 eV per atom and volumes by 1.5% on average."}, "notes": ["A learned potential took the relaxation's first steps, and DFT finished it. No distortion of lower symmetry was looked for, except any that an order of spins or orbitals brings, so the crystal may be unstable against one.", "The hull is built from a list of measured and predicted phases of these elements, in the same method. Most of those were relaxed by a learned potential and then loosely by DFT, which in a few left the potential's cell as it was.", "In our tests the cohesive energies of 22 transition metals missed by 0.4 eV per atom on average, and a compound carries its elements' errors in proportion.", "The states at the Fermi level are averaged over about 0.1 eV.", "Our list of phases has no other structure of this formula, so none was compared."], "caution": "Some of these results are doubtful; see the notes after them.", "values": {"formation_energy_eV_per_atom": -1.231, "energy_above_hull_meV_per_atom": 0, "cohesive_energy_eV_per_atom": 5.58, "band_gap_eV": 0.0, "states_at_fermi_level_per_eV_per_atom": 0.62, "unenhanced_sommerfeld_coefficient_mJ_per_K2_per_mol_of_atoms": 1.45, "density_g_per_cm3": 4.06, "volume_Å3_per_atom": 19.76, "magnetic_order": "ferromagnetic", "kind_of_order_is_decided_in_this_method": false, "net_moment_μB_per_formula_unit": 0.87, "dimensions_of_bonding": 3, "is_polar": false, "nearest_neighbours_Å": {"Sc–N": 2.14, "Y–N": 2.53, "Sc–Si": 2.93}, "neighbours": {"Y": "1 N at 2.53 Å, 5 Si (1 at 3.02 and 4 at 3.07 Å) and 4 Sc at 3.32 Å", "Sc": "2 N at 2.14 Å (180° apart), 4 Si at 2.93 Å, 4 Sc at 3.03 Å and 4 Y at 3.32 Å", "Si": "4 Sc at 2.93 Å and 5 Y (1 at 3.02 and 4 at 3.07 Å)", "N": "4 Sc at 2.14 Å and 2 Y at 2.53 Å [NSc₄Y₂ octahedron]"}, "shortest_distances_of_other_pairs_Å": {"Y–Y": 3.92, "Si–Si": 4.0}, "lowest_mixture_of_other_formulas": [{"formula": "Y2ScSi2", "space_group": "P4/mbm", "share_of_atoms": 0.714, "formation_energy_eV_per_atom": -0.831, "structure_is_by_analogy": true}, {"formula": "ScN", "space_group": "Fm-3m", "share_of_atoms": 0.286, "formation_energy_eV_per_atom": -2.18, "structure_is_from": "the Materials Project"}], "energy_above_that_mixture_meV_per_atom": -15}, "structure": {"cell": {"a": 4.279, "c": 15.11}, "sites": [["Y", "4e", 0, 0, 0.1678], ["Sc", "4c", 0, 0.5, 0], ["Si", "4e", 0, 0, 0.3677], ["N", "2a", 0, 0, 0]], "relaxed_in": "r²SCAN", "before_relaxation": {"source": "a guess, made by putting other elements into another crystal's structure, and relaxing or resizing it with learned potentials", "space_group": "I4/mmm", "cell": {"a": 4.284, "c": 15.036}, "sites": [["Y", "4e", 0, 0, 0.1683], ["Sc", "4c", 0, 0.5, 0], ["Si", "4e", 0, 0, 0.3682], ["N", "2a", 0, 0, 0]]}}, "notes_on_the_results": {"notes": ["The formation energy is relative to hcp Y (ferromagnetic in r²SCAN, unlike the real metal; the moments lower it by about 40 meV per atom), hcp Sc (ferromagnetic in r²SCAN, unlike the real metal; the moments lower it by about 40 meV per atom), diamond Si and N₂ molecules.", "The relaxed crystal is itself among the listed phases, one built by analogy with a form of Y₂Sc₂Si₂C.", "The magnetic order is undecided, since the lowest states are too close to rank with confidence. DFT often gives a metal weak moments that the real one lacks, so this one's may not be real."]}, "run_times": {"relaxation_and_ground_state": ["The learned potential PET-MAD, first guess at the structure, which DFT may not use (7 atoms): 11 s on 4 vCPUs (AMD EPYC).", "r²SCAN single point, 10 runs: from 6 s (7 atoms, 243 k-points, light settings) to 91 s (14 atoms, 128 k-points, spin-polarised, light settings) on 4 vCPUs (AMD EPYC), summing to 5.4 min.", "r²SCAN single point, 2 runs (14 atoms, 128 k-points, spin-polarised, light settings): 29 to 40 s each on 16 vCPUs (AMD EPYC).", "r²SCAN relaxation (7 atoms, 288 k-points, spin-polarised, 7 steps): 53 s on 16 vCPUs (Intel Xeon).", "r²SCAN relaxation (7 atoms, 288 k-points, 5 steps): 34 s on 4 vCPUs (AMD EPYC).", "r²SCAN single point with band energies, 2 runs (7 atoms, 800 k-points, spin-polarised): 23 s (bands at 26 k-points) and 24 s (bands at 172 k-points) on 16 vCPUs (AMD EPYC).", "Together these used 70 vCPU-minutes."]}}